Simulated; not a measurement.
{"step": "HBr* → Br* + H*", "covered_by": "Br*, 7 in the cell, or 6.2 a nm²", "face": "Mo(110)", "about": "Part of a network of reactions for the thermal atomic layer deposition of Mo on itself. The slab was cut from the crystal at rev-vdW-DF2's lattice (a = 3.149 Å), and is 6.7 Å thick, with its lowest 50% of atoms held. In rev-vdW-DF2's tests of this slab with Cl, CO and an adatom, a finer k-mesh than the energies' moved an energy of adsorption by up to 0.03 eV (1.5%), a wider cell (where the site was the same) by 0.02 eV (0.8%), and more held layers by 0.02 eV (0.9%), where the percentages are of those energies' mean size. ", "method": "Plane-wave PAW DFT in our DFT code. rev-vdW-DF2 made the structures and vibrations, from starts that learned potentials proposed, and r²SCAN+rVV10, optB88-vdW and RPBE are single points on those structures. optB88-vdW is close kin to rev-vdW-DF2, so their agreement shows little. RPBE has no dispersion, so it binds large fragments too weakly, to the slab and to each other. A star marks what is adsorbed. Energies are electronic, with no zero-point energy unless they say so. PET-MAD ran with D3 dispersion. The slab is Mo64, with its lowest 32 atoms held, in a cell of 1.12 nm² by 22.5 Å, with a dipole correction. Its k-mesh is 2×2 shifted for structures and 3×3 for energies, which are extrapolated from a Gaussian smearing of 0.2 eV. Each energy had a search for lower electronic states. rev-vdW-DF2's also tested for a magnet, and the other methods have spin only where it found one. In a bond or a structure the slab's atoms are marked (s) and the layer's (l), and z is from the slab's highest atom under the layer alone. Atoms count as bonded within 1.22 times the sum of their covalent radii plus 0.1 Å, and hollows of different stacking aren't told apart. Wavenumbers are with the slab held still, so by the reduced mass the stretch of a bond to one of its atoms is too low, by up to about half where that atom is much the lighter. The layer is held still too, so the stretch of a heavy atom's bond to one of its light atoms can be several times too low. The layer's copies are spectators, and whatever the equation names is added to them. Every structure has that same count, which stay whole on the slab but are arranged anew, and its energy is taken against the layer alone, as its own search arranged it, which needn't be the lowest way. What is added can squeeze the spectators into the rest of a small cell, which can cost more than on a wide face at this coverage. Only a metal atom that is added, bare or in a complex, may bond to spectators, and not if one of its ligands is their like. Any other bond to one counts as another species, and so as another step. Whether such a layer would form, or last at a process's temperature, isn't tested here. Each reactant and product is at its lowest found, in a cell of its own with the whole layer.", "the_layer_alone_in_rev-vdW-DF2": {"copies_by_their_bonds": {"Br to 3 Mo": 6, "Br to 4 Mo": 1}}, "search": "The learned potential PET-MAD began 18 scans and 40 guesses with the bonds half made, tried tops in 112 further arrangements of the spectators, and refined the lowest. DFT tried 3 of its lowest paths, and a lower one may exist. Moves between sites, of the spectators too, are taken to be faster than the step.", "known_errors": ["Against 15 barriers of small molecules on Ru, Rh, Ir and NiAl, derived from measurements (three are those of functionals that match molecular beams, one of them RPBE), the mean absolute error was 0.41 eV (46% of the mean size) in rev-vdW-DF2, 0.50 (55%) in r²SCAN+rVV10, 0.35 (39%) in optB88-vdW and 0.16 (18%) in RPBE. On average rev-vdW-DF2 put the 7 from the gas 0.56 eV (77%) too low, the 5 splittings on the surface 0.29 eV (31%) too low and the 3 recombinations 0.28 eV (22%) too high. In rev-vdW-DF2, 29 differences between them of over 0.2 eV (0.87 on average) were 58% off, and 86% had the right sign. So rev-vdW-DF2 missed our pass mark (0.2 eV and 25%, with differences under 50% off and 85% right in sign). RPBE met it. Trends between faces are barely tested. No measured case had a halogen, a precursor or a large ligand, or was on Mo or a silicide.", "That check is of clean faces. Among spectators only two values were checked, water's binding among O on Ru and CO's barrier to burning among O on Rh (with 0.44 of a layer, against the measured 0.5), and the mean absolute error was 0.18 eV (20% of the mean size) in rev-vdW-DF2, 0.33 (37%) in r²SCAN+rVV10, 0.18 (21%) in optB88-vdW and 0.27 (30%) in RPBE. These are too few for a pass.", "A lower arrangement may exist. A fragment that is no step's reactant has seldom had such a start.", "Of 161 random states and tops on covered faces, a search twice as long from another seed found one lower by over 0.1 eV for 29 (18%), by 1.12 eV at most, and only a higher one for 25. It found one for 1 of the 2 that had none.", "In 14 random cases with no spin in the narrower cells, VASP's r²SCAN+rVV10 gave the saddles' heights over their two ends within 0.008 eV of this program's on average (1.0% of their mean size), and 0.04 eV at worst."], "outcome": "The top is a saddle that was converged on DFT's forces, with a negative curvature along its mode. DFT relaxations from its two sides gave the structures before and after it. Those could stop at 0.05 eV/Å, so either may be a shelf and no true minimum. The saddle's mode hardly changes the reacting Br–H distance, so it's mainly another motion, such as a turn, a slide or an approach to the slab.", "top_above_the_reactants_eV": {"covered": {"rev-vdW-DF2": 0.06, "r²SCAN+rVV10": 0.06, "optB88-vdW": 0.06, "RPBE": 0.05, "range": "0.01 eV, of values near zero (0.00 eV without RPBE)"}, "clean": {"rev-vdW-DF2": 0.08, "r²SCAN+rVV10": 0.08, "optB88-vdW": 0.06, "RPBE": -0.02}}, "top_above_the_free_molecule_eV": {"covered": {"rev-vdW-DF2": -0.39, "r²SCAN+rVV10": -0.45, "optB88-vdW": -0.43, "RPBE": 0.26, "range": "0.71 eV, 186% of their mean size (0.06 eV without RPBE)", "signs": "differ, but only by RPBE's"}, "clean": {"rev-vdW-DF2": -0.44, "r²SCAN+rVV10": -0.5, "optB88-vdW": -0.45, "RPBE": 0.03}}, "top_above_the_products_eV": {"covered": {"rev-vdW-DF2": 2.28, "r²SCAN+rVV10": 2.49, "optB88-vdW": 2.24, "RPBE": 2.12, "range": "0.37 eV, 16% of their mean size (0.25 eV without RPBE)"}, "clean": {"rev-vdW-DF2": 2.64, "r²SCAN+rVV10": 2.86, "optB88-vdW": 2.62, "RPBE": 2.46}}, "reaction_energy_eV": {"covered": {"rev-vdW-DF2": -2.21, "r²SCAN+rVV10": -2.44, "optB88-vdW": -2.17, "RPBE": -2.07, "range": "0.37 eV, 17% of their mean size (0.27 eV without RPBE)", "signs": "agree"}, "clean": {"rev-vdW-DF2": -2.56, "r²SCAN+rVV10": -2.78, "optB88-vdW": -2.56, "RPBE": -2.48}}, "rise_of_the_top_from_the_clean_face_eV": {"rev-vdW-DF2": 0.04, "r²SCAN+rVV10": 0.05, "optB88-vdW": 0.02, "RPBE": 0.24, "range": "0.22 eV, of values near zero (0.03 eV without RPBE)", "signs": "too near zero to tell"}, "rates": {"about": "By transition-state theory, at kT/h over the highest in free energy of the top and the two sides, with no tunnelling, diffusion or count of equivalent paths. Where two fragments meet, a constant is per site, and is to be multiplied by both coverages. The adsorbate's atoms vibrate harmonically on a rigid slab, with imaginary modes and those under 50 cm⁻¹ raised to that, which understates the entropy of what is loosely bound. They leave out the layer's own vibrations and the entropy of its arrangements.", "°C": [200, 300, 400], "forward": {"rev-vdW-DF2_zero_point_change_to_the_top_eV": -0.03, "rev-vdW-DF2_prefactor_over_the_top_at_300_°C_per_s": "2.3e+13", "log10_rate_constant_per_s": {"rev-vdW-DF2": [12.9, 13.1, 13.1], "r²SCAN+rVV10": [13.0, 13.1, 13.1], "optB88-vdW": [12.9, 13.0, 13.1], "RPBE": [13.0, 13.1, 13.1], "range": [0.1, 0.1, 0.0], "range_without_RPBE": [0.1, 0.1, 0.0]}}, "backward": {"rev-vdW-DF2_zero_point_change_to_the_top_eV": -0.05, "rev-vdW-DF2_prefactor_over_the_top_at_300_°C_per_s": "1.2e+14", "log10_rate_constant_per_s": {"rev-vdW-DF2": [-9.7, -5.5, -2.5], "r²SCAN+rVV10": [-12.0, -7.4, -4.2], "optB88-vdW": [-9.3, -5.1, -2.2], "RPBE": [-8.2, -4.2, -1.4], "range": [3.8, 3.2, 2.8], "range_without_RPBE": [2.7, 2.3, 2.0]}}, "from_the_gas": {"about": "Of an ideal gas that is trapped at every collision, and then either leaves or takes this step, on 15 sites a nm². It assumes a free way to where the path begins, which may be a ready hole in the layer, so the real chance may be orders of magnitude lower.", "collisions_per_site_and_s_at_10_Pa": [9000.0, 8200.0, 7500.0], "log10_chance_per_collision_if_the_way_in_is_free": {"rev-vdW-DF2": [0.0, 0.0, 0.0], "r²SCAN+rVV10": [0.0, 0.0, 0.0], "optB88-vdW": [0.0, 0.0, 0.0], "RPBE": [-4.6, -4.1, -3.6], "range": [4.6, 4.1, 3.6], "range_without_RPBE": [0.0, 0.0, 0.0]}}}, "in_rev-vdW-DF2": {"apart": {"HBr*": "Br to 1 Mo", "Br*": "Br to 3 Mo", "H*": "H to 3 Mo"}, "along_the_path": {"before": {"eV_against_the_top_on_the_structures_mesh": -0.02, "parting_Br1–H2_Å": 1.46, "bonded": "Br to 1 Mo"}, "top": {"eV_against_the_top_on_the_structures_mesh": 0.0, "parting_Br1–H2_Å": 1.47, "bonded": "Br to 1 Mo"}, "after": {"eV_against_the_top_on_the_structures_mesh": -1.94, "parting_Br1–H2_Å": 2.53, "bonded": "Br to 2 Mo; H to 3 Mo"}}, "at_the_top": {"bonds_to_the_slab_Å": {"Br1–Mo(s)": [2.89]}, "own_bonds_Å": {"Br1–H2": 1.47}, "bader_charge_e": -0.01, "bader_charges_e": {"Br1": -0.15, "H2": 0.14}, "work_function_eV": {"the_layer_alone": 4.38, "with_it": 4.27}, "wavenumbers_cm-1": "238i 51 62 68 180 2129", "to_the_nearest_spectators_Å": ["H2–Br(l) 2.83", "Br1–Br(l) 3.65", "Br1–Br(l) 3.72"], "structure_Å": "Br1 0.00 0.00 2.71; H2 1.41 -0.29 2.43; Mo(s) -0.30 0.28 -0.15; Br(l) 3.90 1.01 2.03; Br(l) -3.25 -1.54 2.04; Br(l) -2.94 2.16 2.02"}}, "notes": ["On the clean face, the saddle's mode hardly changes the reacting Br–H distance, so it's mainly another motion, such as a turn, a slide or an approach to the slab.", "In RPBE the reactant lies above the free molecule at this structure, so barriers and rates from that state mean little there."], "doubts": ["The barrier to getting through the layer from the gas has no estimate here, and may be what limits this step."], "run_times": ["a search for a fragment's layers with the learned potential PET-MAD (78 atoms): 1,186 s on 16 vCPUs (AMD EPYC).", "anneals by molecular dynamics, and relaxations with a learned potential, and not DFT (71 atoms): 87 s on one shared H100.", "relaxations with a learned potential, and not DFT (71 atoms): 1 s on one shared H100.", "rev-vdW-DF2 relaxation of a slab in our DFT code, 5 runs (71 atoms): 37 to 54 s each on 16 vCPUs (AMD EPYC).", "rev-vdW-DF2 single point on a slab in our DFT code, with a search for lower electronic states, 3 runs (71 to 73 atoms): 21 to 259 s each on 16 vCPUs (AMD EPYC).", "a search for a fragment's poses with the learned potential PET-MAD (66 atoms): 82 s on 16 vCPUs (AMD EPYC).", "a search for a step's saddles with the learned potential PET-MAD, 2 runs (66 to 73 atoms): 955 to 1,238 s each on 16 vCPUs (AMD EPYC).", "a search for a fragment's poses among spectators with the learned potential PET-MAD (73 atoms): 197 s on 16 vCPUs (AMD EPYC).", "rev-vdW-DF2 search for a saddle and its ends in our DFT code, with the learned potential PET-MAD choosing the steps (73 atoms): 789 s on 16 vCPUs (Intel Xeon).", "r²SCAN+rVV10 single point on a slab in our DFT code, with a search for lower electronic states, 2 runs (71 to 73 atoms): 138 to 184 s each on 16 vCPUs (AMD EPYC).", "optB88-vdW single point on a slab in our DFT code, with a search for lower electronic states, 2 runs (71 to 73 atoms): 39 to 43 s each on 16 vCPUs (AMD EPYC).", "RPBE single point on a slab in our DFT code, with a search for lower electronic states, 2 runs (71 to 73 atoms): 32 to 67 s each on 16 vCPUs (AMD EPYC, Intel Xeon).", "rev-vdW-DF2 force constants of an adsorbate by finite differences in our DFT code (73 atoms): 214 s on 16 vCPUs (Intel Xeon)."]}